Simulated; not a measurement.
{"property": "capture of carriers at a defect's level", "host": "diamond", "formula": "C", "space_group": "Fd-3m", "defect": "Si on a site of C next to an interstitial H", "symbol": "Si_C–H_i", "level": "(0/-1)", "method": "Every value is calculated by DFT, and not measured, in our plane-wave PAW DFT code. Each is under its method's name: the screened hybrid HSE06; DD-r²SCAN, which is r²SCAN with a share of 1/ε∞ = 0.173 of unscreened exact exchange; the middle-range hybrid HISS; or plain r²SCAN, whose gap is too narrow. The cell has 216 sites, on r²SCAN's lattice, with a shifted 2×2×2 k-mesh and smooth cutoffs centred on 480 eV (HSE06 and HISS) and 510 eV (DD-r²SCAN and r²SCAN). Each charge's start came from a search of many sites, shapes and spins in r²SCAN and HSE06, on an earlier build. HSE06 relaxed those starts. To find two states that a downhill path joins, one charge's structure is then given the other charge and relaxed. Each method relaxed both states at those spins, and followed each along the line through the minima, with closed shells kept unpolarised. Lower electronic states were searched for at both minima's structures, and not at the other points. The points take a looser SCF tolerance than the default, which moved a test's energy by under 0.2 meV. Where the carrier leaves its orbital on the defect, the difference of the two curves is extended as a straight line. Levels have Kumagai and Oba's correction (Phys. Rev. B 89, 195205), and count from that method's own band edges. Cross-sections follow Alkauskas, Yan and Van de Walle (Phys. Rev. B 90, 075202), on each method's anharmonic curves. All take HSE06's electron–phonon coupling with the bands within 26 meV of the edge, uncorrected for the cell's charge, and a point charge's Sommerfeld factor at HSE06's harmonic mean mass. That analysis is by our own code. There is no spin–orbit coupling, dispersion term, vibrational entropy or narrowing of the gap by vibrations.", "lab_check": {"result": "This kind missed most of the marks that were set before it was compared with measurements. Only its levels passed. The figures are HSE06's, mostly for Si, Ge and GaN, and no gate oxide or silicon nitride was checked.", "levels": "Passed in HSE06 and DD-r²SCAN, and missed in the other two. 55 of 57 were found, and missed by 0.13 eV on average (10% of the gap), and by up to 0.67. DD-r²SCAN's missed by 0.13, HISS's by 0.18 and r²SCAN's by 0.28. Differences within a host missed by 0.14 eV, which is 90% of their mean size, though those over 0.2 eV had the right sign in 93% of pairs. The only three in oxides (Ga₂O₃ and ZnO) were all about 0.4 eV too shallow (34 to 71% of their depth). HSE06's gaps of GaN and AlN are 8% too narrow, and the other hybrids' 5 to 16% too wide. Oxides' gaps may be further off.", "relaxation_energies": "Missed. 20 were too large by 0.17 eV on average (53% of the measured mean), as an offset and not a factor, and the other hybrids' were larger still. In GaN about 0.07 eV of that comes from how the measured ones are defined. Changes within a host were good to 28%, and those over 0.1 eV had the right sign in 96% of pairs. Ten phonon energies were 37% too low, largely as they leave out the ions beyond the cell.", "light": "Missed. All 16 energies were too low, by 0.45 eV on average (17%; DD-r²SCAN's missed by 12% and HISS's by 11%) and by up to 1.3 in ZnO, though changes over 0.2 eV within a host all had the right sign. Ten widths in GaN were within 11% on average, but their order was unreliable.", "cross_sections": "Missed badly. 30 of 44 got a value. The 16 that release under three times their relaxation energy were off by a median factor of 10, and by up to 10⁵. The other 14 were off by a median factor of about 6,000, and by up to 10¹⁰ or more, nearly all too low, as were all 7 at attractive centres.", "barriers": "Missed. The cross-sections' own had a value for only 11, which missed by 0.02 eV on average, or as much as their size. Of the 16 classical barriers on the curves, 8 were under 0.1 eV, and the rest were 0.12 to 2.3 eV. So a high barrier or a small cross-section here doesn't show that the real capture is slow."}, "known_error": "A random sample, of 69 levels of 25 defects, was repeated in HSE06 in a cell about twice as large, at one k-point. In gaps over 2 eV the levels moved by 0.3% of the gap on average, the relaxation energies by 1.5% of their mean and the barriers by 5% of theirs. In narrower gaps those were 1.3%, 7% and 27%, the last mostly in a few cases. Cross-sections typically moved under twofold, but at worst by over 10⁵ (in Ge). By the later, fuller set of those repeats, about one in nine distances between the minima, and one in seven Huang–Rhys factors, moved by 10% or more. Searching 26 crossings in all coordinates changed their barriers by about 20% of their mean, and lowered 5 by over 0.1 eV. In a small cell, VASP's HSE06 repeated 172 sums of the two relaxation energies to 0.3% of their mean in the wider gaps, and to 0.5% in the narrower. In one more it ended in another electronic state, and was 55% higher. A barrier that rests on an extended curve is rough. Searching 61 defects again, with three times the random moves, found a lower state at 7 of their 183 stable charges (4%).", "definitions": "Q is the mass-weighted distance along the straight line from the higher charge's minimum (x = 0) to the lower's (x = 1). A charge's relaxation energy is its energy at the other's structure above its own minimum. Its phonon energy is from the cell's curvature along Q about that minimum, and its Huang–Rhys factor counts the phonons in its relaxation. A barrier on the curves is the least classical energy at which the two states meet, with the carrier at its band's edge. Tunnelling or a crossing off the line can make a real activation energy far lower, and a repulsive centre's field adds to it. Marcus's is (released − λ)²/4λ, for the mean relaxation energy λ, where the two are within twofold. A capture is inverted if it releases more than the final charge's relaxation energy. Light's energies are vertical ones, between the level and that band's edge. They're given where they lie in the gap and both charges keep the carrier on the defect, and don't show that it glows. A width is at half height, for a Gaussian. It takes one vibration along the line for all those in the cell, and so is narrower than they would give wherever soft and stiff ones both take part. A cross-section is for direct capture by many phonons alone, into one final structure, and is the coefficient over √(3kT/m), with the density-of-states mass. It leaves out capture through excited or hydrogen-like states, other vibrations, Auger capture and light, so a real one can be far larger. The carrier is taken to be in its band, though many oxides trap holes by themselves. A host's atom between the sites, with an empty site beside it, has sometimes just swung aside by about 1 Å, with its bonds whole. A small v is a vacancy.", "notes_with_values_in_HSE06_unless_they_name_another_method": ["Some of these results are doubtful; see the notes after them."], "band_gap_eV": {"HSE06": 5.3, "DD-r²SCAN": 5.59, "HISS": 6.02, "r²SCAN": 4.36}, "level_above_valence_band_eV": {"HSE06": 3.8, "DD-r²SCAN": 3.98, "HISS": 4.29, "r²SCAN": 3.25}, "distance_between_the_minima_u½Å": {"HSE06": 0.36, "DD-r²SCAN": 0.36, "HISS": 0.37, "r²SCAN": 0.34}, "longest_move_of_an_atom_Å": {"HSE06": 0.04, "DD-r²SCAN": 0.04, "HISS": 0.05, "r²SCAN": 0.04}, "states": [{"charge": 0, "net_spin_μB": 1, "structure_in_HSE06": "One Si lies on a 4-fold site of C, with 4 C at 1.70 to 1.73 Å and 1 H at 2.02 Å. One H lies between the sites, with 2 C at 1.13 to 1.14 Å. Those two atoms are 2.02 Å apart. Of the host's other atoms, these have drawn apart: C–C from 1.54 to 2.27 Å.", "relaxation_energy_eV": {"HSE06": 0.15, "DD-r²SCAN": 0.16, "HISS": 0.18, "r²SCAN": 0.14}, "phonon_energy_meV": {"HSE06": 101, "DD-r²SCAN": 103, "HISS": 105, "r²SCAN": 101}, "Huang_Rhys_factor": {"HSE06": 1.5, "DD-r²SCAN": 1.5, "HISS": 1.7, "r²SCAN": 1.3}}, {"charge": -1, "net_spin_μB": 0, "structure_in_HSE06": "One Si lies on a 4-fold site of C, with 4 C at 1.66 to 1.74 Å and 1 H at 2.00 Å. One H lies between the sites, with 2 C at 1.15 to 1.19 Å. Those two atoms are 2.00 Å apart. Of the host's other atoms, these have drawn apart: C–C from 1.54 to 2.34 Å.", "relaxation_energy_eV": {"HSE06": 0.16, "DD-r²SCAN": 0.16, "HISS": 0.18, "r²SCAN": 0.14}, "phonon_energy_meV": {"HSE06": 101, "DD-r²SCAN": 103, "HISS": 103, "r²SCAN": 102}, "Huang_Rhys_factor": {"HSE06": 1.6, "DD-r²SCAN": 1.6, "HISS": 1.8, "r²SCAN": 1.4}}], "electron_capture": {"reaction": "Si_C–H_i(0) + e⁻ → Si_C–H_i(-1)", "centre": "neutral", "energy_released_eV": {"HSE06": 1.5, "DD-r²SCAN": 1.6, "HISS": 1.73, "r²SCAN": 1.11}, "barrier_on_the_curves_eV": {"HSE06": "over 2.5", "DD-r²SCAN": "over 2.5", "HISS": "over 2.5"}, "Marcus's_barrier_eV": {"HSE06": "over 2.5", "DD-r²SCAN": "over 2.5", "HISS": "over 2.5", "r²SCAN": 1.69}, "emitted_light_eV": {"HSE06": 1.34, "DD-r²SCAN": 1.44, "HISS": 1.55, "r²SCAN": 0.97}, "its_width_at_0_K_eV": {"HSE06": 0.31, "DD-r²SCAN": 0.31, "HISS": 0.33, "r²SCAN": 0.29}, "absorbed_light_that_frees_the_carrier_eV": {"HSE06": 1.65, "DD-r²SCAN": 1.76, "HISS": 1.91, "r²SCAN": 1.24}, "doubts_on_the_cross_section": "In HSE06 the capture releases over three times its relaxation energy, where one vibration gives far too little, and other routes usually take over.", "direct_multiphonon_cross_section_at_300_K_cm²": {"HSE06": 4.7e-23, "DD-r²SCAN": 1.1e-23, "HISS": 6.2e-24, "r²SCAN": 1.4e-20}, "its_range_among_the_hybrids_in_decades": 0.9, "in_HSE06": {"coupling_eV_per_u½Å": 0.034, "coupling_taken_at": "Si_C–H_i(-1)", "Sommerfeld_factor_at_300_K": 1.0, "coefficient_at_300_K_cm³_per_s": 8e-16, "cross_section_cm²": {"150 K": 5.5e-23, "450 K": 6.9e-23}, "its_activation_energy_near_300_K_eV": 0.01}}, "hole_capture": {"reaction": "Si_C–H_i(-1) + h⁺ → Si_C–H_i(0)", "centre": "attractive", "energy_released_eV": {"HSE06": 3.8, "DD-r²SCAN": 3.98, "HISS": 4.29, "r²SCAN": 3.25}, "barrier_on_the_curves_eV": {"HSE06": "over 2.5", "DD-r²SCAN": "over 2.5", "HISS": "over 2.5", "r²SCAN": "over 2.5"}, "Marcus's_barrier_eV": {"HSE06": "over 2.5", "DD-r²SCAN": "over 2.5", "HISS": "over 2.5", "r²SCAN": "over 2.5"}, "emitted_light_eV": {"HSE06": 3.64, "DD-r²SCAN": 3.83, "HISS": 4.11, "r²SCAN": 3.12}, "its_width_at_0_K_eV": {"HSE06": 0.29, "DD-r²SCAN": 0.29, "HISS": 0.31, "r²SCAN": 0.27}, "absorbed_light_that_frees_the_carrier_eV": {"HSE06": 3.96, "DD-r²SCAN": 4.15, "HISS": 4.47, "r²SCAN": 3.39}, "doubts_on_the_cross_section": "In HSE06 the capture releases over three times its relaxation energy, where one vibration gives far too little, and other routes usually take over. An attractive centre often captures much faster through its hydrogen-like states.", "direct_multiphonon_cross_section_at_300_K_cm²": {"HSE06": "under 1e-24", "DD-r²SCAN": "under 1e-24", "HISS": "under 1e-24", "r²SCAN": "under 1e-24"}, "in_HSE06": {"coupling_eV_per_u½Å": 0.051, "coupling_taken_at": "Si_C–H_i(0)", "Sommerfeld_factor_at_300_K": 16.0}}, "agreement_between_methods": {"the_level_lies": {"in the gap's upper half": "HSE06, DD-r²SCAN, HISS and r²SCAN"}, "the_lower_barrier_on_the_curves_is": {"neither, within 0.05 eV or both too high": "HSE06, DD-r²SCAN and HISS", "the electron's": "r²SCAN"}, "the_electron's_capture_is": {"inverted": "HSE06, DD-r²SCAN, HISS and r²SCAN"}, "the_hole's_capture_is": {"inverted": "HSE06, DD-r²SCAN, HISS and r²SCAN"}, "range_of_λ_among_the_hybrids_as_percent_of_its_mean": 14}, "atoms_in_HSE06": {"orbital_that_takes_the_carrier": "By Löwdin's projections at x = 0.5 and one k-point, which can make like atoms differ, it has 36% on C1 (mostly p) and 36% on C2 (mostly p), and 3% on the half of the atoms that is furthest from the defect.", "bonds_and_near_distances_that_change_most_Å_from_0_to_-1": ["C1–H1 1.134 → 1.195", "C1–Si1 1.698 → 1.659", "C2–C8 1.489 → 1.473", "C2–C7 1.489 → 1.473", "C10–C1 1.449 → 1.434", "C9–C1 1.449 → 1.434"], "columns": "atom | place at x = 0, in Å from the defect's middle | move to x = 1, in Å | moments at x = 0 and 1, in μB", "nearest_atoms": ["H1 | -0.70 -0.70 0.23 | -0.01 -0.01 -0.01 | 0.05 0.00", "Si1 | 0.70 0.70 -0.23 | -0.02 -0.02 0.03 | 0.03 0.00", "C1 | -0.12 -0.12 1.02 | 0.02 0.02 0.03 | 0.28 0.00", "C2 | -1.33 -1.33 -0.47 | -0.01 -0.01 -0.03 | 0.31 0.00", "C3 | 1.69 1.69 0.76 | 0.00 0.00 -0.01 | 0.01 0.00", "C6 | -2.06 -2.06 0.61 | 0.00 0.00 -0.02 | 0.01 0.00", "C7 | -2.07 -0.26 -1.20 | 0.00 -0.02 -0.01 | 0.02 0.00", "C8 | -0.26 -2.07 -1.20 | -0.02 0.00 -0.01 | 0.02 0.00", "C9 | -1.13 0.70 1.65 | 0.01 0.00 0.01 | 0.02 0.00", "C10 | 0.70 -1.13 1.65 | 0.00 0.01 0.01 | 0.02 0.00"]}, "curves_in_HSE06": {"columns": "x | Q in u½Å | the cell's energy in eV above its own minimum, of Si_C–H_i(0) | of Si_C–H_i(-1). Brackets mark a point that the curve leaves out, as one charge's electrons are changing their state there or before it, and a dash one that wasn't obtained.", "points": ["-3.79 | -1.36 | 2.626 | 4.080", "-2.85 | -1.02 | 1.419 | 2.554", "-1.91 | -0.69 | 0.614 | 1.421", "-0.95 | -0.34 | 0.146 | 0.620", "0.00 | 0.00 | 0.000 | 0.160", "0.25 | 0.09 | 0.010 | 0.090", "0.50 | 0.18 | 0.039 | 0.040", "0.75 | 0.27 | 0.087 | 0.010", "1.00 | 0.36 | 0.154 | 0.000", "1.94 | 0.70 | 0.566 | 0.137", "2.97 | 1.07 | 1.303 | 0.595", "4.04 | 1.45 | 2.369 | 1.396", "5.17 | 1.85 | 3.821 | 2.596"]}, "host_crystal": {"primitive_cell_Å": ["0.0000 1.7799 -1.7799", "-1.7799 -1.7799 0.0000", "0.0000 1.7799 1.7799"], "supercell_matrix": [[-3, 0, 3], [-3, 0, -3], [-3, -6, -3]], "nearest_image_Å": 10.7, "means_over_directions_in_r²SCAN": {"optical_permittivity": 5.78, "static_permittivity": 5.78}, "masses_of_one_band_and_valley_in_HSE06": {"electron": {"density_of_states": 0.48, "harmonic_mean": 0.37}, "hole": {"density_of_states": 0.61, "harmonic_mean": 0.33}}}, "notes_on_the_results": {"notes_with_values_in_HSE06_unless_they_name_another_method": ["This Si_C–H_i(-1) lies 0.13 eV above the lowest that was found at that charge, and so is metastable. The level between the two charges' lowest states is at 3.66 eV from the valence band's edge.", "In the search for starts this pair at 0 lay above its separated parts at every Fermi level, so there it isn't bound, and would last only while they can't move."]}, "run_times": ["HSE06 relaxation and search for lower electronic states in our DFT code, 4 runs (217 atoms): 29 to 31 s each on one H100.", "HSE06 in our DFT code: both charges' relaxations, the points of both curves, and the searches for lower electronic states (217 atoms): 257 s on one H100.", "HSE06 relaxation of the perfect supercell, and band edges in the primitive cell, in our DFT code (216 atoms): 11 s on one H200.", "HSE06 electron–phonon couplings with the band edges in our DFT code (217 atoms): 163 s on one H100.", "DD-r²SCAN in our DFT code: both charges' relaxations, the points of both curves, and the searches for lower electronic states (217 atoms): 274 s on one H100.", "DD-r²SCAN relaxation of the perfect supercell, and band edges in the primitive cell, in our DFT code (216 atoms): 16 s on one H200.", "HISS in our DFT code: both charges' relaxations, the points of both curves, and the searches for lower electronic states (217 atoms): 353 s on one H100.", "HISS relaxation of the perfect supercell, and band edges in the primitive cell, in our DFT code (216 atoms): 32 s on one H200.", "r²SCAN in our DFT code: both charges' relaxations, the points of both curves, and the searches for lower electronic states (217 atoms): 1,600 s on 32 vCPUs (Intel Xeon 6975P-C).", "r²SCAN relaxation of the perfect supercell, and band edges in the primitive cell, in our DFT code (216 atoms): 22 s on 32 vCPUs (AMD EPYC)."]}